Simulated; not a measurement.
{"formula": "LiPrO2", "space_group": "P2_1/c", "property": "point defect", "of": {"defect": "interstitial H"}, "method": {"name": "HSE06 supercell at one k-point, with the atoms held where r²SCAN left them after a search in PBEsol, and corrected for its size", "program": "VASP 6.6.1, with our DFT code for the band gap and the permittivities, and pydefect 0.10.1 for the correction", "known_error": "Hydrogen's levels were 0.09 eV from measured ones on average in eight semiconductors, though in wide gaps it came out deep where a shallow state is also seen."}, "notes": ["Charges from +1 to −1 were calculated, in a supercell of 64 atoms whose images lie 9.5 Å apart. There, at one mean-value k-point, away from Γ, VASP relaxed twelve defect structures with PBEsol, and then, with r²SCAN, the best at each charge that the defect held. A relaxation stops, often at its first step in the second functional, once it is predicted to gain under 4 meV more in the first or 8 meV in the second, and that gain is counted. One that runs out of steps may have up to 50 meV left. The size correction (after Kumagai and Oba) uses a static permittivity of 15.1 to 19.5 by axis.", "Only its likeliest places were calculated, so a lower one may have been missed. Only the nearest neighbours are listed, so longer bonds may be left out.", "The remaining notes are on the crystal's structure and ground state.", "Pr is calculated as trivalent, with its 4f electrons held in the core, so their moment and levels are left out. Its PAW file is pslibrary's, regenerated with an added f projector that was set by agreement with VASP.", "Pr's filled 4f level can really lie above the anions' bands, and narrow the gap greatly.", "The gap in r²SCAN is usually too narrow, unless a real 4f level lies inside it."], "caution": "Some of these results are doubtful; see the notes after them.", "values": {"host_band_gap_eV": 4.96, "stable_charges": [1, -1], "transition_levels": [{"charges": "+1/-1", "above_valence_band_eV": 3.28, "below_conduction_band_eV": 1.68}]}, "structure": {"cell": {"a": 5.813, "b": 6.146, "c": 5.827, "beta": 102.26}, "sites": [["Li", "4e", 0.1638, 0.1418, 0.1888], ["Pr", "4e", 0.2989, 0.57, 0.1984], ["O", "4e", 0.0733, 0.6305, 0.7961], ["O", "4e", 0.4084, 0.2386, 0.9838]], "relaxed_in": "r²SCAN", "starting_structure": "a calculated one from the Materials Project"}, "ground_state": {"method": "r²SCAN", "program": "our DFT code", "energy_above_hull_meV_per_atom": 0, "magnetic_order_without_4f_moments": "none"}, "notes_on_the_results": {"notes": ["VASP then ran HSE06 on four of the defect's structures and on the perfect cell, with the atoms held. Those are the states that were stable in r²SCAN or might become so, and the hybrid hasn't tested any other charge. The valence-band top is the perfect cell's highest level, moved by r²SCAN's step from its k-point to the true top, and the gap of 5.0 eV is HSE06's by our DFT code. The 4f electrons of Pr are held in the core, so any band edge, level or trapping that they would bring is left out.", "As the Fermi level rises through the gap, the defect's charge goes from +1 to −1. (+1/−1) lies 3.28 eV above the valence-band top and 1.68 eV below the conduction-band bottom. It takes more than one electron at once (negative U), and there the charge 0 lies 1.51 eV higher.", "Counting from the valence-band top, the study from r²SCAN's energies, in the same gap, has (+1/−1) at 3.26 eV.", "At a charge of +1, it has 1 O at 0.99 Å. At a charge of −1, it has 1 Li at 1.68 Å and 3 Pr at 2.20 to 2.38 Å.", "HSE06 often makes so wide a gap too narrow, by a few tenths of an eV or, in the widest, by over 2 eV, so levels may lie further from one edge or both than is given, and one just inside the true gap may be missed.", "The remaining notes are on the crystal's structure and ground state.", "Learned potentials relaxed some other structures of this formula and put them higher, and DFT didn't calculate them, so one may still be lower."]}, "run_times": {"this_property": ["Our DFT code, r²SCAN single point (16 atoms, 48 k-points): 10 s on 4 vCPUs (AMD EPYC).", "Our DFT code, HSE06 single point with band energies (16 atoms, 30 k-points, bands at 3 k-points): 73 s on 16 vCPUs (AMD EPYC).", "Our DFT code, r²SCAN single point with band energies (16 atoms, 90 k-points, bands at 4 k-points): 12 s on 4 vCPUs (AMD EPYC).", "Our DFT code, r²SCAN DFPT Γ-point phonons, permittivity and Born charges with their ground state (16 atoms, 48 k-points, 4×4×4 k-mesh for the field's response in a reduced basis, 128-point k-mesh for the sum of the electric susceptibility): 4.5 min on 16 vCPUs (AMD EPYC).", "pydefect, finite-size charge corrections, 20 runs: 1 to 3 s each on 4 vCPUs, summing to 44 s.", "Its runs, timed or not, include those on the perfect crystal, and the semilocal search for the defect's structures."]}}